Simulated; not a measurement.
{"material": "amorphous SiO₂/largely crystalline HfO₂ with an oxide layer of 75% Pr and 25% Zr", "family": "dipole layers between amorphous silica and largely crystalline hafnia", "design": {"dopant": "Zr", "codopant": "Pr", "share": 75}, "added_cations_1e14_per_cm2": {"Pr": 5.44, "Zr": 1.81}, "method": "Learned potentials made this structure. NEP89 quenched the two films, and PET-MAD relaxed them, and then, with every mass set to 25 u, melted the middle of the stack at 5000 K, held it at 3200 K for 4.5 ps, cooled it to 1400 K in 9 ps and then to 100 K, and relaxed it. r²SCAN in our DFT code at 500 eV (PAW, Γ point, dipole correction) then relaxed it for up to 12 steps, towards 0.12 eV/Å. Atoms tagged 0 stayed where the potentials put them, and those tagged 2 moved as one body. The undoped stacks' and crystalline oxides' values were calculated beforehand in our DFT code, with the same PAW files. A threshold shift is the vacuum step of a blank, which is the same stack with a layer of HfO₂, less this stack's. The learned potential is poor for open 4f shells, so it melted La in place of Pr, and only the DFT relaxation tells the two apart. There Pr is trivalent, with its 4f electrons held in the core, so their levels are left out of the gap.", "check_against_measurements": "This method missed its check: for six elements, differences between mean shifts were 0.32 V off, where 0.25 was allowed and predicting no change gives 0.44. That supports a large change's direction, and not its size. The other quantities are unchecked. No measured shift was compared for Pr. No measured shift was compared for Zr.", "limits": "There is no silicon channel, gate metal or fixed charge, and the layer was put at the interface by hand. The potentials have no explicit long-range electrostatics. PET-MAD's energies favour large dipoles more than r²SCAN's do, so it probably exaggerates differences between layers. The slab's free faces can set its gap. The melt's height is fixed by an assumed volume for each oxide, which the added thickness mostly repeats.", "note": "This is one small glass. Its step scatters from glass to glass by 0.6 to 1.2 V, depending on the layer, so only the mean of many is a prediction. A state's shares are as our DFT code divides it among the atoms, and another division would give other shares.", "caution": "Some of these results are doubtful; see the notes after them.", "zero_of_the_shifts": "The blank only adds HfO₂ to HfO₂, which should shift nothing, yet its vacuum step lies 0.26 ± 0.05 V from that of the stack with no layer, for an unknown cause. So the zero of these shifts is unsure by about that much, and those from the blank were mostly more negative than the measured ones.", "threshold_shift_of_all_cells_V": {"mean": -0.411, "standard_error": 0.062, "cells": 128, "mean_from_the_stack_with_no_layer": -0.146}, "r2SCAN": {"vacuum_step_hafnia_less_silica_eV": -1.623, "slab_gap_eV": 3.815, "highest_filled_state_shares": {"O": 0.95, "Si": 0.02, "Hf": 0.0, "Pr": 0.03, "Zr": 0.0}, "lowest_empty_state_shares": {"O": 0.41, "Si": 0.0, "Hf": 0.54, "Pr": 0.03, "Zr": 0.01}, "threshold_shift_V": 0.103, "largest_force_left_eV_per_angstrom": 0.182, "dopants": {"Pr": {"effective_coordination_number": 5.5, "oxygen_bond_angstrom": 2.402, "share_of_its_oxygens_on_Si": 0.6, "share_of_its_oxygens_on_Hf": 0.48}, "Zr": {"effective_coordination_number": 5.14, "oxygen_bond_angstrom": 2.049, "share_of_its_oxygens_on_Si": 0.3, "share_of_its_oxygens_on_Hf": 0.6}}, "Si_O_Si_bridges": 39, "oxygens_on_one_Si": 18, "O_O_bonds": 0}, "structure_from_the_learned_potentials": {"cell_angstrom": [10.5, 10.5, 30.0], "elements": "O Si O Si O O O Si O O Si Si O O Si Si O Si O Si O O O O O O Si O O Si Si O Si O O O O O O O O O Si O Si Si Si Si O O O O O O O O Si Si O O O O Si Si O O Si O O O O Si O O Hf O Hf O O O O O O O Hf Hf O Hf O O O O O O O O O O O Hf O Hf O O O Hf Hf O Hf O Hf O O O O Hf O O O O O Hf Hf Hf O Hf O Hf O O O O O Hf Hf O Hf Hf Hf O Hf O Hf O O O Pr O O O O Pr Pr Zr O O Zr Pr O O Pr O O Pr O", "tags": "100110101110011100010110001110011100100000011001011110001000101100111110121121111111111222122111222222212111222122212121222111112221211222211122111111111111111111111", "positions_angstrom": [[6.551, 1.713, 12.486], [8.084, 5.656, 6.918], [2.458, 1.23, 8.115], [0.386, 9.536, 12.893], [4.085, 6.178, 10.283], [4.621, 7.228, 5.823], [2.143, 2.849, 10.265], [8.967, 0.831, 7.503], [3.577, 7.02, 12.797], [6.099, 8.73, 11.124], [2.709, 3.07, 11.771], [7.81, 8.662, 7.12], [7.625, 8.585, 8.753], [8.495, 6.8, 11.016], [3.049, 6.187, 11.519], [6.872, 9.375, 9.915], [8.011, 5.58, 8.547], [2.859, 3.557, 6.085], [8.404, 7.239, 6.591], [10.234, 4.672, 16.132], [5.014, 1.647, 7.561], [9.926, 8.219, 13.122], [8.482, 2.446, 20.749], [6.356, 9.006, 6.488], [0.539, 3.223, 8.283], [4.599, 8.04, 8.287], [5.766, 2.756, 11.529], [9.516, 4.544, 10.735], [7.713, 5.743, 13.64], [5.016, 5.669, 6.237], [3.93, 6.607, 8.713], [8.441, 9.795, 10.59], [1.208, 7.373, 9.506], [2.606, 4.697, 12.045], [9.648, 1.973, 6.554], [4.716, 5.544, 7.815], [0.214, 10.296, 11.464], [10.43, 6.488, 9.271], [6.643, 5.344, 6.153], [5.637, 10.237, 9.076], [2.336, 6.854, 8.471], [2.965, 3.714, 7.697], [6.07, 1.26, 8.708], [6.024, 4.277, 12.157], [2.681, 7.955, 13.809], [10.417, 3.417, 6.764], [4.815, 8.59, 6.757], [2.562, 2.148, 14.643], [9.85, 0.458, 8.797], [1.974, 9.158, 13.001], [9.319, 3.33, 16.324], [5.216, 9.226, 17.012], [1.67, 6.926, 11.042], [3.967, 4.629, 5.49], [7.546, 1.38, 8.061], [0.984, 8.976, 9.362], [7.149, 2.011, 13.971], [3.644, 0.997, 6.972], [3.87, 9.921, 6.542], [9.304, 4.615, 6.534], [4.198, 2.514, 11.742], [1.226, 3.705, 5.782], [9.026, 5.809, 9.838], [6.356, 4.816, 13.721], [8.76, 9.914, 6.715], [3.258, 1.998, 5.726], [10.079, 9.922, 10.012], [2.027, 2.317, 13.051], [6.073, 2.326, 9.981], [6.616, 3.434, 14.546], [9.005, 0.333, 16.455], [2.073, 2.758, 8.649], [6.462, 2.34, 18.774], [3.262, 9.106, 22.688], [6.749, 6.266, 20.328], [8.494, 7.708, 20.838], [1.509, 7.992, 22.973], [1.567, 7.714, 20.82], [1.596, 10.461, 20.552], [10.362, 7.625, 18.864], [8.351, 8.466, 17.253], [3.386, 4.976, 18.62], [4.976, 2.486, 20.862], [1.286, 2.064, 15.634], [1.526, 9.012, 19.093], [3.275, 6.361, 20.308], [5.033, 10.449, 20.533], [10.26, 0.079, 24.076], [8.508, 4.176, 24.502], [5.007, 4.176, 24.51], [8.75, 2.138, 13.795], [8.511, 1.37, 24.451], [1.512, 9.43, 24.5], [0.914, 4.69, 17.304], [5.008, 5.171, 20.644], [1.381, 5.197, 20.255], [10.259, 9.106, 22.687], [8.508, 9.428, 24.502], [5.009, 6.619, 24.452], [3.261, 5.326, 24.078], [10.256, 1.329, 22.491], [3.262, 0.075, 24.079], [1.506, 6.62, 24.445], [8.508, 10.462, 20.657], [1.505, 1.372, 24.448], [10.28, 1.122, 20.373], [10.259, 6.416, 20.431], [0.002, 2.465, 18.847], [6.76, 0.077, 24.078], [3.262, 3.856, 22.687], [8.508, 2.74, 22.976], [6.638, 7.617, 18.885], [6.756, 3.857, 22.689], [3.261, 1.329, 22.496], [5.01, 9.427, 24.505], [1.657, 3.648, 18.986], [6.754, 6.58, 22.496], [1.553, 7.036, 14.538], [6.757, 9.108, 22.686], [1.608, 2.501, 20.824], [10.259, 6.578, 22.492], [8.508, 7.992, 22.976], [6.758, 5.325, 24.08], [9.916, 1.584, 15.28], [3.31, 2.456, 18.811], [8.592, 8.978, 19.215], [6.438, 5.015, 18.482], [3.285, 1.097, 20.359], [1.512, 4.178, 24.502], [3.261, 6.579, 22.494], [5.013, 1.37, 24.454], [10.263, 10.136, 18.914], [8.511, 6.617, 24.446], [4.969, 3.732, 19.21], [5.043, 8.99, 19.132], [10.26, 3.854, 22.687], [5.009, 7.989, 22.977], [1.511, 2.74, 22.975], [10.26, 5.326, 24.075], [3.312, 7.744, 18.852], [6.805, 1.092, 20.371], [8.618, 5.298, 20.082], [5.008, 2.739, 22.979], [6.758, 1.331, 22.494], [3.658, 8.382, 15.019], [0.056, 10.402, 14.226], [6.937, 6.617, 16.443], [9.243, 5.963, 16.352], [1.585, 9.099, 16.95], [4.981, 7.698, 20.82], [6.69, 0.876, 15.018], [8.404, 3.537, 18.529], [7.508, 8.083, 12.685], [3.373, 9.851, 16.374], [3.308, 10.254, 18.595], [0.487, 4.665, 14.716], [7.118, 10.017, 16.412], [2.889, 5.401, 15.681], [6.908, 10.192, 18.706], [3.387, 0.795, 15.037], [9.988, 5.513, 12.675], [5.357, 5.67, 14.698], [7.29, 8.524, 15.043], [10.17, 8.394, 15.825], [3.426, 3.455, 14.995]]}, "structure_after_r2SCAN": {"cell_angstrom": [10.5, 10.5, 30.0], "elements": "O Si O Si O O O Si O O Si Si O O Si Si O Si O Si O O O O O O Si O O Si Si O Si O O O O O O O O O Si O Si Si Si Si O O O O O O O O Si Si O O O O Si Si O O Si O O O O Si O O Hf O Hf O O O O O O O Hf Hf O Hf O O O O O O O O O O O Hf O Hf O O O Hf Hf O Hf O Hf O O O O Hf O O O O O Hf Hf Hf O Hf O Hf O O O O O Hf Hf O Hf Hf Hf O Hf O Hf O O O Pr O O O O Pr Pr Zr O O Zr Pr O O Pr O O Pr O", "tags": "100110101110011100010110001110011100100000011001011110001000101100111110121121111111111222122111222222212111222122212121222111112221211222211122111111111111111111111", "positions_angstrom": [[6.685, 1.733, 12.37], [8.084, 5.656, 6.918], [2.458, 1.23, 8.115], [0.669, 9.496, 12.778], [4.132, 6.092, 10.229], [4.621, 7.228, 5.823], [2.201, 2.773, 10.25], [8.967, 0.831, 7.503], [3.79, 6.887, 12.67], [6.145, 8.764, 11.158], [2.792, 3.061, 11.725], [7.81, 8.662, 7.12], [7.625, 8.585, 8.753], [8.554, 6.748, 10.969], [3.096, 6.123, 11.446], [6.875, 9.378, 9.914], [8.011, 5.58, 8.547], [2.859, 3.557, 6.085], [8.404, 7.239, 6.591], [10.791, 4.713, 15.721], [5.014, 1.647, 7.561], [10.266, 8.139, 12.979], [9.067, 2.289, 20.313], [6.356, 9.006, 6.488], [0.539, 3.223, 8.283], [4.599, 8.04, 8.287], [5.911, 2.825, 11.471], [9.57, 4.469, 10.646], [8.059, 5.765, 13.596], [5.016, 5.669, 6.237], [3.93, 6.607, 8.713], [8.511, 9.749, 10.599], [1.206, 7.374, 9.488], [2.542, 4.678, 11.93], [9.648, 1.973, 6.554], [4.716, 5.544, 7.815], [0.327, 10.326, 11.429], [10.43, 6.488, 9.271], [6.643, 5.344, 6.153], [5.637, 10.237, 9.076], [2.336, 6.854, 8.471], [2.965, 3.714, 7.697], [6.07, 1.26, 8.708], [6.304, 4.321, 12.092], [3.064, 7.968, 13.656], [10.417, 3.417, 6.764], [4.815, 8.59, 6.757], [2.881, 2.18, 14.521], [9.85, 0.458, 8.797], [2.258, 9.103, 12.828], [9.762, 3.466, 15.921], [5.759, 9.126, 16.713], [1.726, 6.92, 11.018], [3.967, 4.629, 5.49], [7.546, 1.38, 8.061], [0.984, 8.976, 9.362], [7.394, 1.924, 13.82], [3.644, 0.997, 6.972], [3.87, 9.921, 6.542], [9.304, 4.615, 6.534], [4.336, 2.722, 11.719], [1.226, 3.705, 5.782], [9.047, 5.742, 9.809], [6.736, 4.79, 13.628], [8.76, 9.914, 6.715], [3.258, 1.998, 5.726], [10.126, 9.936, 10.006], [2.188, 2.24, 12.987], [6.108, 2.37, 9.922], [7.032, 3.4, 14.422], [9.208, 0.787, 16.448], [2.073, 2.758, 8.649], [6.992, 2.118, 18.322], [3.878, 8.931, 22.247], [7.377, 6.064, 19.866], [9.115, 7.505, 20.419], [2.126, 7.817, 22.532], [2.182, 7.541, 20.395], [2.183, 10.325, 20.18], [10.971, 7.503, 18.439], [8.939, 8.539, 16.91], [4.004, 4.837, 18.07], [5.579, 2.345, 20.417], [1.664, 2.034, 15.58], [2.138, 8.89, 18.726], [3.876, 6.191, 19.859], [5.614, 10.295, 20.208], [10.877, -0.096, 23.635], [9.125, 4.001, 24.061], [5.624, 4.001, 24.068], [8.992, 1.872, 13.604], [9.128, 1.195, 24.01], [2.129, 9.255, 24.059], [1.464, 4.666, 16.894], [5.597, 4.999, 20.162], [2.014, 5.04, 19.762], [10.876, 8.931, 22.246], [9.125, 9.253, 24.061], [5.626, 6.444, 24.011], [3.878, 5.151, 23.637], [10.873, 1.154, 22.05], [3.878, -0.1, 23.638], [2.123, 6.445, 24.004], [9.128, 10.322, 20.28], [2.122, 1.197, 24.007], [10.886, 0.996, 19.937], [10.876, 6.24, 19.973], [0.587, 2.349, 18.421], [7.377, -0.098, 23.637], [3.879, 3.681, 22.246], [9.125, 2.566, 22.535], [7.256, 7.44, 18.47], [7.372, 3.682, 22.248], [3.878, 1.154, 22.055], [5.627, 9.252, 24.064], [2.233, 3.485, 18.479], [7.371, 6.405, 22.055], [2.065, 7.079, 14.58], [7.374, 8.933, 22.245], [2.216, 2.365, 20.372], [10.876, 6.403, 22.051], [9.125, 7.816, 22.535], [7.375, 5.15, 23.639], [10.28, 1.603, 15.072], [3.895, 2.305, 18.356], [9.211, 8.857, 18.873], [7.067, 4.841, 18.045], [3.88, 0.965, 19.942], [2.129, 4.003, 24.061], [3.878, 6.404, 22.053], [5.63, 1.195, 24.013], [10.877, 10.009, 18.507], [9.128, 6.442, 24.005], [5.568, 3.562, 18.724], [5.636, 8.844, 18.794], [10.877, 3.679, 22.246], [5.626, 7.814, 22.536], [2.128, 2.565, 22.534], [10.877, 5.151, 23.634], [3.907, 7.568, 18.415], [7.378, 0.938, 19.966], [9.26, 5.124, 19.563], [5.625, 2.564, 22.538], [7.375, 1.156, 22.053], [4.216, 8.504, 14.631], [0.38, 10.312, 14.162], [7.593, 6.582, 16.103], [9.884, 6.063, 15.938], [2.217, 9.082, 16.637], [5.586, 7.511, 20.397], [6.859, 0.802, 14.842], [8.942, 3.289, 18.075], [7.77, 8.129, 12.551], [3.959, 9.885, 16.056], [3.921, 10.112, 18.3], [0.909, 4.612, 14.263], [7.588, 10.02, 16.186], [3.561, 5.476, 15.605], [7.447, 9.997, 18.443], [3.786, 0.854, 14.784], [10.298, 5.585, 12.469], [5.778, 5.643, 14.663], [7.761, 8.552, 14.813], [10.793, 8.305, 15.608], [3.762, 3.488, 14.767]]}, "notes_on_the_results": {"known_limit": "Where our DFT code holds a lanthanide's 4f shell in the core, it uses pslibrary's PAW files with an added f projector. That projector was set by agreement with VASP, so a repeat in VASP isn't wholly independent. "}, "run_times": ["melt and quench of 2 cells with the learned potential PET-MAD, 64 runs (165 atoms): 2,134 to 5,197 s each on 4 vCPUs (AMD EPYC, Intel Xeon).", "r²SCAN relaxation in our DFT code, 128 runs (165 atoms): 143 to 984 s each on 16 vCPUs (AMD EPYC, Intel Xeon).", "HSE06 single point in our DFT code, 4 runs (165 atoms): 661 to 1,002 s each on 16 vCPUs (AMD EPYC, Intel Xeon)."]}